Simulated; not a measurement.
{"formula": "Ra2DyCu2CoO7", "space_group": "Pmmm", "property": "effective masses", "method": {"name": "r²SCAN+U without spin–orbit coupling or phonons, as the bare bands' conductivity masses, averaged over each edge's carriers at 300 K", "program": "Our DFT code and BoltzTraP2 26.3.1", "known_error": "We have no test on magnets, whose masses depend strongly on the functional and the U."}, "notes": ["A carrier's mass is the harmonic mean over directions.", "The distance to the next band is the least at one k-point, among the states within 0.1 eV of the edge.", "Spin–orbit coupling on its heavy atoms can change the masses markedly.", "Real 4f levels, which are left out, can lie within the gap, and then take the place of a band edge.", "The moments are held in their order, which a real crystal may have lost at 300 K. Another order, even of nearly the same energy, can halve or double a heavy mass.", "Values are capped at 50 mₑ. A heavier mass is only rough, and the interpolation's noise can make it far too light.", "These masses can depend strongly on the U, and with the same U two codes differed by a quarter in one of our tests. Real carriers in such a crystal may hop as small polarons, which are left out.", "The remaining notes are on the crystal's structure and ground state.", "Nearly all the compounds of Ra from which the hull is built are copies of like elements' compounds, so a missing competing phase is likelier than usual.", "Dy is calculated as trivalent, with its 4f electrons held in the core, so their moment and levels are left out. Its PAW file is pslibrary's, regenerated with an added f projector that was set by agreement with VASP.", "r²SCAN binds monovalent Cu in oxides too weakly against divalent Cu and the metal, by about 0.1 eV for each Cu atom in our test against measurement. So it makes Cu₂O unstable against CuO and Cu, though the real one is stable.", "r²SCAN+U can choose the wrong magnetic order, or give one to a crystal that really has none."], "caution": "Some of these results are doubtful; see the notes after them.", "values": {"electron_mass_mₑ": 0.7, "electron_masses_by_direction_mₑ": {"along b": 0.28, "along a": 1.6, "along c": 6.9}, "electron_density_of_states_mass_mₑ": 1.8, "effective_density_of_conduction_states_at_300_K_per_cm3": 5.9e+19, "distance_to_the_next_conduction_band_of_its_spin_eV": 0.01, "hole_mass_mₑ": 0.58, "hole_masses_by_direction_mₑ": {"along b": 0.39, "along a": 0.39, "along c": "over 50"}, "hole_density_of_states_mass_mₑ": 2.9, "effective_density_of_valence_states_at_300_K_per_cm3": 1.2e+20, "distance_to_the_next_valence_band_of_its_spin_eV": 0.0}, "structure": {"cell": {"a": 3.877, "b": 3.877, "c": 12.102}, "sites": [["Ra", "2q", 0, 0, 0.3118], ["Dy", "1a", 0, 0, 0], ["Cu", "2t", 0.5, 0.5, 0.1288], ["Co", "1h", 0.5, 0.5, 0.5], ["O", "1d", 0.5, 0, 0.5], ["O", "2r", 0, 0.5, 0.1173], ["O", "2s", 0.5, 0, 0.1166], ["O", "2t", 0.5, 0.5, 0.3516]], "relaxed_in": "r²SCAN+U (U = 2.3 eV on Co)", "starting_structure": "a guess, made by putting other elements into another crystal's structure, with its cell estimated from like compounds, by learned potentials and a fit to DFT's volumes"}, "ground_state": {"method": "r²SCAN+U", "program": "our DFT code", "energy_above_hull_meV_per_atom": 28, "magnetic_order_without_4f_moments": "antiferromagnetic"}, "notes_on_the_results": {"notes": ["Holes: 0.39 mₑ along b, 0.39 along a and 140 along c, with a harmonic mean of 0.58. Their density-of-states mass, with all bands and valleys, is 2.89 mₑ. At the edge's own wavevector, the next band of its spin lies 0.03 eV lower. Among the states within 0.1 eV of the edge, that vertical distance falls to zero.", "The gap of these bands, 0.34 eV, is well under HSE06's, 1.77, but HSE06 can overstate the gaps of such compounds, so either may be the nearer.", "The real crystal may be a metal, without these band edges.", "The magnetic cell is twice as large as the crystal's primitive cell. That folds the bands, so the next band can be the same one, brought from another wavevector.", "The remaining notes are on the crystal's structure and ground state.", "The crystal has moments on Cu, which has no U, and in our tests on such compounds the gap in r²SCAN+U was typically a third of HSE06's."]}, "run_times": {"this_property": ["Our DFT code, r²SCAN+U single point with band energies, 7 runs (26 atoms, 120 k-points, spin-polarised): from 2.1 min (bands at 1 k-point) to 6.0 min (bands at 257 k-points) on 16 vCPUs, summing to 27 min.", "BoltzTraP2, band interpolation and Boltzmann transport (26 atoms, 14 bands, 821 irreducible k-points): 26 s on 4 vCPUs (Intel Xeon).", "Together these used 7.2 vCPU-hours."]}}